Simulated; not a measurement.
{"formula": "Ag6TiF12", "space_group": "R-3", "property": "Bader charges", "method": {"name": "r²SCAN, with Bader's analysis of the density", "program": "our DFT code", "known_error": "In our tests on over 100 crystals, our DFT code's and VASP's mean charges of an element differed by 0.01 e in the median, and by about 0.3 e at most, in perchlorates, where our DFT code's match a calculation with all the electrons."}, "notes": ["A Bader charge is not an oxidation state: in a salt it's usually smaller, and in an alloy it also counts how the atoms share the space.", "Our own script averages the atoms' charges, and gives any maximum of the density on a bond between two like atoms of a non-metal or metalloid to those atoms.", "Electrons between the atoms, as in an electride, count as an atom's unless the density has a maximum there.", "The remaining notes are on the crystal's structure and ground state.", "Without a U, r²SCAN can turn an insulating oxide or halide with moments into a metal.", "r²SCAN can give a metal moments that are too large, or that the real one lacks, and can choose the wrong order."], "values": {"mean_charges_e": {"Ag": 0.98, "Ti": 2.53, "F": -0.7}, "mean_basin_volumes_Å3": {"Ag": 18.3, "Ti": 6.5, "F": 13.7}}, "structure": {"cell": {"a": 10.072, "c": 9.614}, "sites": [["Ag", "18f", 0.0414, 0.2464, 0.65], ["Ti", "3a", 0, 0, 0], ["F", "18f", 0.021, 0.234, 0.3993], ["F", "18f", 0.0558, 0.1742, 0.8899]], "relaxed_in": "r²SCAN", "starting_structure": "a calculated one from the Alexandria database"}, "ground_state": {"method": "r²SCAN", "program": "our DFT code", "energy_above_hull_meV_per_atom": 7, "magnetic_order": "ferromagnetic"}, "notes_on_the_results": {"notes": ["The remaining notes are on the crystal's structure and ground state.", "The ground state's Fermi level lies about 0.3 eV below a gap of about 1.8 eV, with 2 holes between them for every 19 atoms."]}, "run_times": {"this_property": ["Our DFT code, r²SCAN single point with Bader charges (19 atoms, 324 k-points, spin-polarised): 39 s on 16 vCPUs (AMD EPYC)."]}}